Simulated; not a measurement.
{"formula": "C11H11N3O2S", "space_group": "P-1", "property": "band gap under pressure", "method": {"name": "r²SCAN+rVV10, from cells of slightly less and more volume with the shape and atoms relaxed, at 0 K", "program": "dft", "known_error": "In our tests of r²SCAN on nine mostly stiff crystals without moments, the gap's dE/d ln V was on average 1.0 eV from the measured one and its dE/dP 7 meV per GPa, though a soft crystal's error per GPa can be many times that."}, "notes": ["Its molecules, chains or layers are only weakly bound to one another, so the modulus, and any slope per GPa, is rough.", "The remaining notes are on the crystal's structure and ground state.", "In a crystal of molecules, the gap in r²SCAN+rVV10 was typically 35 to 45% narrower than by G₀W₀ in our tests."], "values": {"gap_slope_with_pressure_meV_per_GPa": -158, "gap_slope_with_log_volume_eV": 1.9, "least_direct_gap_slope_with_log_volume_eV": 1.79, "hydrostatic_bulk_modulus_GPa": 12.0}, "structure": {"cell": {"a": 5.868, "b": 7.742, "c": 11.929, "alpha": 83.46, "beta": 89.91, "gamma": 90.66}, "sites": [["C", "2i", 0.0696, 0.2665, 0.3819], ["C", "2i", 0.0941, 0.419, 0.3102], ["C", "2i", 0.119, 0.7441, 0.5471], ["C", "2i", 0.221, 0.4701, 0.6177], ["C", "2i", 0.2679, 0.1595, 0.9101], ["C", "2i", 0.2961, 0.7185, 0.0491], ["C", "2i", 0.3286, 0.1952, 0.0178], ["C", "2i", 0.3511, 0.7579, 0.1562], ["C", "2i", 0.3864, 0.7026, 0.8452], ["C", "2i", 0.4287, 0.1835, 0.8241], ["C", "2i", 0.4539, 0.7423, 0.9605], ["H", "2i", 0.1875, 0.1603, 0.3812], ["H", "2i", 0.099, 0.1122, 0.8923], ["H", "2i", 0.1261, 0.6701, 0.0333], ["H", "2i", 0.1566, 0.8587, 0.4888], ["H", "2i", 0.2346, 0.4378, 0.2504], ["H", "2i", 0.2163, 0.7514, 0.8236], ["H", "2i", 0.2243, 0.7443, 0.2231], ["H", "2i", 0.2061, 0.1723, 0.0864], ["H", "2i", 0.3808, 0.5618, 0.8417], ["H", "2i", 0.5061, 0.3552, 0.5537], ["H", "2i", 0.5036, 0.7618, 0.7806], ["O", "2i", 0.1293, 0.0741, 0.687], ["O", "2i", 0.4597, 0.9489, 0.3596], ["N", "2i", 0.0502, 0.4488, 0.6916], ["N", "2i", 0.2644, 0.6133, 0.5457], ["N", "2i", 0.3716, 0.3365, 0.612], ["S", "2i", 0.3571, 0.1434, 0.6863]], "relaxed_in": "r²SCAN+rVV10", "starting_structure": "a measured one from the Crystallography Open Database"}, "ground_state": {"method": "r²SCAN+rVV10", "program": "dft", "energy_above_hull_meV_per_atom": 236, "band_gap_eV": 3.37, "magnetic_order": "none"}, "notes_on_the_results": {"notes": ["With 2% less and more volume (steps of 0.02 in ln V), and the shape and atoms relaxed, the pressure changes by +0.26 and −0.22 GPa, which is a bulk modulus of 12.0 GPa. Each 1% of volume changes a by 0.51%, b by 0.33% and c by 0.14%, and the angles too.", "The r²SCAN+rVV10 gap changes by −39 meV when squeezed and by +37 meV when stretched, so dE/d ln V is 1.90 eV and dE/dP is −158.2 meV per GPa.", "The least direct gap changes by −37 meV when squeezed and by +34 meV when stretched, so its dE/d ln V is 1.79 eV and its dE/dP is −149.0 meV per GPa.", "The remaining notes are on the crystal's structure and ground state.", "Its volume ends 7% smaller than in the measured structure from which it began. The calculation leaves out thermal and zero-point expansion."]}, "run_times": {"this_property": ["r²SCAN+rVV10 relaxation in a fixed cell, 11 runs (56 atoms, 80 k-points): from 45 s (1 step) to 3.9 min (10 steps) on 16 vCPUs, summing to 24 min.", "r²SCAN+rVV10 single point with band energies, 3 runs (56 atoms, 18 k-points): from 9 s (bands at 50 k-points) to 23 s (bands at 44 k-points) on 16 vCPUs, summing to 42 s.", "Together these used 6.6 vCPU-hours."]}}